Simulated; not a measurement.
{"formula": "C4H9FeN2O2S", "space_group": "C2/m", "property": "orbital make-up of the electronic states", "method": {"name": "r²SCAN+rVV10, with Löwdin's projections of the states", "program": "our DFT code", "known_error": "In our tests on 61 crystals, our DFT code and VASP agreed within 0.05 eV on a centre and 1 point on a share nine times in ten, but another choice of orbitals often changes a share by 10 to 60% of itself, and typically moves a centre by 0.1 eV, or by 0.3 for an early metal's d and 0.7 for a metal's p."}, "notes": ["Our DFT code projects the states on free atoms' orbitals, made orthogonal by Löwdin's method, and our own script averages over energy, so counts and shares are approximate.", "A shell's centre is the mean energy of the middle 80% of its filled states, over all its element's atoms, and its marks are the means around their 10% and 90% points. Its count includes its share of the bonds, so a formally empty shell has one too.", "What a shell has below the lowest energy that is counted, as in the 2s bands of N, O and F, is left out, so its count can be short.", "Energies are from the valence-band top, and states are counted down to −12 eV. A shell may have gaps between its marks, so its centre is a mean and needn't be a level. Weight in a distant band can pull a mark far out, and the centre too.", "The shares of the highest filled and the lowest empty state are means over any states that are degenerate with them. Those within 0.3 eV can differ, since a flatter band nearby can outweigh that state.", "The rest of the states lies in shells that aren't named, such as most elements' outer s, or in no orbital, as between the atoms. Most metals' empty p shells aren't projected on, so their neighbours' counts and shares take in part of that weight.", "The remaining notes are on the crystal's structure and ground state.", "Without a U, the gap in r²SCAN+rVV10 of a compound with moments on an open d shell can be several times too narrow.", "r²SCAN+rVV10 can choose the wrong magnetic order, or give one to a crystal that really has none."], "structure": {"cell": {"a": 11.599, "b": 12.212, "c": 5.632, "beta": 109.18}, "sites": [["N", "8j", 0.069, 0.1779, 0.2556], ["H", "4i", 0.3888, 0, 0.5214], ["H", "8j", 0.0569, 0.3955, 0.8102], ["H", "8j", 0.1575, 0.3947, 0.1247], ["H", "8j", 0.196, 0.3232, 0.8869], ["H", "8j", 0.2499, 0.4276, 0.5498], ["Fe", "4g", 0, 0.1084, 0], ["C", "4i", 0.2874, 0, 0.131], ["C", "4i", 0.2926, 0, 0.4031], ["C", "8j", 0.1529, 0.3969, 0.9284], ["O", "8j", 0.1111, 0.2417, 0.4148], ["S", "4i", 0.1288, 0, 0.8984]], "relaxed_in": "r²SCAN+rVV10", "starting_structure": "a measured one from the Crystallography Open Database"}, "values": {"filled_shells": {"N 2p": {"electrons_per_atom": 2.9, "centre_eV": -6.5, "lower_mark_eV": -8.0, "upper_mark_eV": -0.7}, "H 1s": {"electrons_per_atom": 0.6, "centre_eV": -4.73, "lower_mark_eV": -7.6, "upper_mark_eV": -3.2}, "Fe 3d": {"electrons_per_atom": 6.5, "centre_eV": -1.8, "lower_mark_eV": -5.6, "upper_mark_eV": -0.4}, "C 2p": {"electrons_per_atom": 3.0, "centre_eV": -4.74, "lower_mark_eV": -7.1, "upper_mark_eV": -3.0}, "O 2p": {"electrons_per_atom": 3.9, "centre_eV": -6.05, "lower_mark_eV": -8.1, "upper_mark_eV": -0.7}, "S 3p": {"electrons_per_atom": 4.2, "centre_eV": -2.98, "lower_mark_eV": -6.3, "upper_mark_eV": -0.6}}, "shares_within_0.3_eV_of_the_valence_band_top_percent": {"S 3p": 28, "O 2p": 26, "N 2p": 23, "Fe 3d": 17, "C 2p": 2, "the rest": 4}, "shares_within_0.3_eV_of_the_conduction_band_bottom_percent": {"Fe 3d": 57, "S 3p": 29, "N 2p": 5, "O 2p": 3, "C 2p": 1, "H 1s": 1, "the rest": 5}, "shares_of_the_highest_filled_state_percent": {"S 3p": 28, "O 2p": 26, "N 2p": 24, "Fe 3d": 17, "C 2p": 1, "the rest": 4}, "shares_of_the_lowest_empty_state_percent": {"Fe 3d": 57, "S 3p": 29, "N 2p": 4, "O 2p": 2, "C 2p": 1, "H 1s": 1, "the rest": 5}}, "ground_state": {"method": "r²SCAN+rVV10", "program": "our DFT code", "energy_above_hull_meV_per_atom": 332, "magnetic_order": "antiferromagnetic"}, "notes_on_the_results": {"notes": ["The remaining notes are on the crystal's structure and ground state.", "Its volume ends 6% smaller than in the measured structure from which it began. The calculation leaves out thermal and zero-point expansion."]}, "run_times": {"this_property": ["Our DFT code, r²SCAN+rVV10 single point with density of states, 2 runs (38 atoms, 45 k-points, 539-point k-mesh for the density of states, spin-polarised): 2.7 to 3.7 min each on 16 vCPUs (AMD EPYC)."]}}